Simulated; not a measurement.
{"formula": "ThAs", "space_group": "Pm-3m", "property": "relaxed structure and formation energy", "method": {"name": "r²SCAN", "program": "our DFT code", "known_error": "On compounds other than oxides and halides in our tests, it missed measured formation enthalpies by 0.06 eV per atom and volumes by 1.6% on average. Its competing phases and elements may have used any of our builds. Put on one zero, their energies agreed within 0.13 meV per atom in nine of ten, but about one magnetic run in fifty ended in another state."}, "notes": ["A learned potential took the relaxation's first steps, and DFT finished it. No distortion of lower symmetry was looked for, except any that an order of spins or orbitals brings, so the crystal may be unstable against one.", "The values with spin–orbit coupling rest on a further run, with no atom moved and the spins started along c. All the others leave it out. In our tests on ThN and ThTe, the coupling raised the formation energy by 0.01 eV per atom in our DFT code, but by 0.06 and 0.03 in VASP.", "The hull is built from a list of measured and predicted phases of these elements, in the same method. Most of those were relaxed by a learned potential and then loosely by DFT, which in a few left the potential's cell as it was.", "In our tests the cohesive energies of Th to Cm missed by up to 1 eV per atom.", "The states at the Fermi level are averaged over about 0.1 eV.", "The formation energy is relative to fcc Th and black As (not its usual form).", "A real form can lie above another if it is made at high pressure or temperature. DFT can also misrank two forms, as r²SCAN puts rutile above anatase, and hcp Co above bcc.", "Thorium has no stable isotope, so this crystal is radioactive."], "caution": "Some of these results are doubtful; see the notes after them.", "values": {"formation_energy_eV_per_atom": -1.249, "energy_above_hull_meV_per_atom": 354, "cohesive_energy_eV_per_atom": 5.65, "band_gap_eV": 0.0, "states_at_fermi_level_per_eV_per_atom": 0.51, "unenhanced_sommerfeld_coefficient_mJ_per_K2_per_mol_of_atoms": 1.2, "density_g_per_cm3": 10.41, "volume_Å3_per_atom": 24.48, "magnetic_order": "ferromagnetic", "kind_of_order_is_decided_in_this_method": true, "net_moment_μB_per_formula_unit": 0.6, "formation_energy_with_spin_orbit_eV_per_atom": -1.239, "band_gap_with_spin_orbit_eV": 0.0, "states_at_fermi_level_with_spin_orbit_per_eV_per_atom": 0.52, "dimensions_of_bonding": 3, "is_polar": false, "nearest_neighbours_Å": {"Th–As": 3.17}, "neighbours": {"Th": "8 As at 3.17 Å and 6 Th at 3.66 Å [ThAs₈ cube]", "As": "8 Th at 3.17 Å"}, "lowest_mixture_of_other_formulas": [{"formula": "Th4As3", "space_group": "I-43d", "share_of_atoms": 0.5, "formation_energy_eV_per_atom": -1.186, "structure_is_by_analogy": true}, {"formula": "Th3As4", "space_group": "I-43d", "share_of_atoms": 0.5, "formation_energy_eV_per_atom": -1.555, "structure_is_from": "the Materials Project"}], "energy_above_that_mixture_meV_per_atom": 121}, "measured": ["Measured on ThAs (Fm-3m): volume 26.62 Å³/atom (diffraction)."], "structure": {"cell": {"a": 3.658}, "sites": [["Th", "1a", 0, 0, 0], ["As", "1b", 0.5, 0.5, 0.5]], "relaxed_in": "r²SCAN", "before_relaxation": {"source": "a calculated one from the Materials Project", "space_group": "Pm-3m", "cell": {"a": 3.652}, "sites": [["Th", "1a", 0, 0, 0], ["As", "1b", 0.5, 0.5, 0.5]]}}, "notes_on_the_results": {"notes": ["Through its 8 As, Th shares faces with 6 Th, edges with 12 Th, and corners with 8 Th.", "The crystal lies 354 meV per atom above another structure of this formula, a measured one (COD 9008741) in space group Fm-3m. That structure has a formation energy of −1.603 eV per atom and 27.2 Å³ per atom, and is listed with 2 atoms in its primitive cell. On its own mesh of k-points, that structure's gap is zero in r²SCAN.", "The relaxed crystal is itself among the listed phases, one from the Materials Project, and the Materials Project or the COD lists a sample in its space group.", "DFT often gives a metal weak moments that the real one lacks, so this one's may not be real."]}, "run_times": {"relaxation_and_ground_state": ["Our DFT code, r²SCAN single point, 7 runs: from 5 s (2 atoms, 256 k-points, spin-polarised) to 19 s (8 atoms, 256 k-points, spin-polarised, light settings) on 4 vCPUs, summing to 72 s.", "Our DFT code, r²SCAN relaxation, 4 runs (2 atoms): from 7 s (2,048 k-points, 4 steps) to 22 s (4,394 k-points, spin-polarised, 3 steps) on 4 vCPUs, summing to 54 s.", "Our DFT code, r²SCAN single point with band energies (2 atoms, 4,394 k-points, bands at 176 k-points, spin-polarised): 17 s on 4 vCPUs (Intel Xeon).", "Our DFT code, r²SCAN single point with density of states (2 atoms, 2,916 k-points, spin-polarised): 13 s on 4 vCPUs (Intel Xeon).", "Our DFT code, r²SCAN+SOC single point with density of states (2 atoms, 2,916 k-points): 51 s on 4 vCPUs (Intel Xeon).", "Together these used 14 vCPU-minutes."]}}